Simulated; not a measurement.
{"formula": "Li2ZrTeO6", "space_group": "R3", "property": "Bader charges", "method": {"name": "r²SCAN, with Bader's analysis of the density", "program": "our DFT code", "known_error": "In our tests on over 100 crystals, our DFT code's and VASP's mean charges of an element differed by 0.01 e in the median, and by about 0.3 e at most, in perchlorates, where our DFT code's match a calculation with all the electrons."}, "notes": ["A Bader charge is not an oxidation state: in a salt it's usually smaller, and in an alloy it also counts how the atoms share the space.", "Our own script averages the atoms' charges, and gives any maximum of the density on a bond between two like atoms of a non-metal or metalloid to those atoms.", "The values leave out spin–orbit coupling.", "The remaining notes are on the crystal's structure and ground state.", "The gap in r²SCAN is typically 20 to 30% too narrow, by our tests."], "caution": "The crystal's structure or ground state is in some doubt; see the notes after the results.", "values": {"mean_charges_e": {"Li": 0.9, "Zr": 2.72, "Te": 3.51, "O": -1.34}, "mean_basin_volumes_Å3": {"Li": 3.1, "Zr": 10.1, "Te": 8.3, "O": 13.8}}, "structure": {"cell": {"a": 5.167, "c": 13.898}, "sites": [["Li", "3a", 0, 0, 0], ["Li", "3a", 0, 0, 0.5111], ["Zr", "3a", 0, 0, 0.7254], ["Te", "3a", 0, 0, 0.2211], ["O", "9b", 0.0359, 0.7083, 0.2951], ["O", "9b", 0.048, 0.3608, 0.8025]], "relaxed_in": "r²SCAN", "starting_structure": "a measured one from the Crystallography Open Database"}, "ground_state": {"method": "r²SCAN", "program": "our DFT code", "energy_above_hull_meV_per_atom": 0, "magnetic_order": "none"}, "notes_on_the_results": {"notes": ["The remaining notes are on the crystal's structure and ground state.", "The crystal's relaxation moved far from the starting structure."]}, "run_times": {"this_property": ["Our DFT code, r²SCAN single point with Bader charges (10 atoms, 7×7×7 k-mesh): 11 s on 4 vCPUs (AMD EPYC)."]}}